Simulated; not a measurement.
{"formula": "Lu(SeO3)F", "space_group": "P2_1/m", "property": "electronic permittivity and Born charges", "method": {"name": "HSE06 perturbation theory, with the ions held, on the structure from r²SCAN", "program": "dft", "known_error": "In our tests of HSE06 on 19 crystals without moments, the electronic permittivity was typically 2% from the measured one, and at worst 35% too low."}, "notes": ["The indices and the reflectance, at normal incidence, hold well below the gap and above the vibrations, and the polarisability is by Clausius and Mossotti's relation. A single permittivity is a mean over directions, and the single index and the reflectance follow from the mean electronic permittivity. The principal indices are listed lowest first, and the birefringence is their spread.", "Tensors have x along a and y in the plane of a and b, and a Born tensor is that of the atom at its site's listed position, with a row for each direction of the field. An element's sites are numbered in the structure's order.", "The structure's stability wasn't tested in HSE06.", "The remaining notes are on the crystal's structure and ground state.", "The gap in r²SCAN is typically 20 to 30% too narrow, by our tests."], "values": {"electronic_permittivity": 2.77, "refractive_index": 1.67, "principal_refractive_indices": [1.542, 1.69, 1.756], "birefringence": 0.214, "reflectance_below_the_gap": 0.062, "electronic_polarisability_Å3_per_formula_unit": 8.5, "electronic_permittivity_tensor": [[2.39, 0, -0.1], [0, 2.86, 0], [-0.1, 0, 3.07]], "born_charges_e": [{"site": "Lu", "mean": 3.96, "tensor": [[3.42, 0, -0.21], [0, 4.08, 0], [0.09, 0, 4.38]]}, {"site": "Se", "mean": 2.57, "tensor": [[1.79, 0, -0.29], [0, 2.65, 0], [-0.59, 0, 3.28]]}, {"site": "O1", "mean": -1.63, "tensor": [[-1.32, 0, 0.45], [0, -0.86, 0], [1.2, 0, -2.7]]}, {"site": "O2", "mean": -1.78, "tensor": [[-0.78, -0.04, 0.01], [-0.41, -2.54, -0.78], [-0.36, -0.38, -2.03]]}, {"site": "F", "mean": -1.34, "tensor": [[-2.34, 0, 0.03], [0, -0.78, 0], [0.02, 0, -0.9]]}]}, "structure": {"cell": {"a": 4.304, "b": 6.89, "c": 6.485, "beta": 95.08}, "sites": [["Lu", "2e", 0.0382, 0.25, 0.129], ["Se", "2e", 0.8181, 0.25, 0.6472], ["O", "2e", 0.0809, 0.25, 0.4732], ["O", "4f", 0.0499, 0.5725, 0.1796], ["F", "2e", 0.5372, 0.25, 0.1368]], "relaxed_in": "r²SCAN", "starting_structure": "a calculated one from the Materials Project"}, "ground_state": {"method": "r²SCAN", "program": "dft", "energy_above_hull_meV_per_atom": 2, "magnetic_order": "none"}, "run_times": {"this_property": ["HSE06 single point (12 atoms, 16 k-points): 10 s on 16 vCPUs (AMD EPYC).", "HSE06 DFPT permittivity and Born charges with their ground state (12 atoms, 16 k-points, further k-points of its own for the field's response): 69 s on 16 vCPUs (AMD EPYC).", "Together these used 21 vCPU-minutes."]}}